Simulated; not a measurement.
{"material": "amorphous HfAl₂O₅", "defect": "V in place of Hf", "method": "These results are calculated by density functional theory, in the hybrid HSE06 unless a key names another functional. The film is modelled by 6 periodic cells, with no surface, which were chosen from 8 for a low energy and a wide gap. First the learned potential PET-MAD-S 1.6 quenched them from the melt at about 70 K/ps, with springs to keep hot anions from pairing. r²SCAN then aged each by keeping whichever of over 100 local disturbances lowered it, and r²SCAN+rVV10 relaxed it to zero stress. Plain r²SCAN then relaxed its atoms once more. Each site is a random Hf atom of a cell. The film only relaxes about the defect, and isn't melted or annealed with it, so an impurity that was there during growth may be bonded otherwise. Our plane-wave PAW DFT code relaxed each charge at fixed volume and spin, first in r²SCAN (500 eV) from distorted starts and from the neighbouring charges' structures, and then in HSE06 (450 eV) from the best of those, at the k-point (¼, ¼, ¼), with Γ too for the band edges. Spin–orbit coupling and zero-point motion are left out. Charged cells have Kumagai and Oba's correction, and vertical levels that of Gake et al., both in our own code, with the film's dielectric constants from perturbation theory in r²SCAN, at Γ in one to three of its cells.", "known_error": "In our tests, mostly on vacancies, H and main-group guests in oxides and nitrides, a site's thermodynamic level in HSE06 moved by 0.05 eV in VASP at the same structures (root mean square), by 0.2 in a cell four times as large, and by 0.2 with 60% more starts, which moved a mean of six sites by 0.1. Most hardly moved, and a few by 1 eV or more. Those starts moved HSE06's vertical levels by 0.4 eV, and formation energies in both HSE06 and r²SCAN by 0.2, apart from two sites in Si₃N₄. Where we compared them, HSE06's gaps of such cells lay from about 1.5 eV under measured ones (SiO₂ and AlN) to about 1 over (Nb₂O₅), so whether a level near an edge is in a real film's gap isn't settled.", "check_against_measurements": "In HSE06, eleven vertical levels in amorphous oxides were 0.9 eV from measured absorption, photoemission and detrapping energies (root mean square), which misses our bar of 0.6, though an absorption also has the attraction that these leave out. The error in a change was 1.2 eV, against 2.1 for predicting none. HSE06's thermodynamic levels in two silicate glasses failed against redox potentials in melts: under 80% of pairs were in order, and changes were worse than predicting none. A melt compensates each charge and these cells don't, and the errors follow the defect's charge, by about 1 eV for each unit.", "definitions": "A level is the Fermi level at which two relaxed charges are equal in energy, whatever barrier lies between them. A vertical level keeps the atoms of its first charge, and has no attraction between electron and hole. Each method's edges are its own highest filled and lowest empty levels of the same cell with nothing added. They can be tail states, and they and the film's own traps can lie on the miscoordinated atoms that a fast quench leaves. U is the level at which a charge gains an electron less that at which it loses one. It is given only at sites where every carrier is on or beside the defect, and the spin on the V changes in both steps with no bond between anions made or broken, so its mean needn't be the difference of the mean levels. A carrier counts as spread if under about half of it lies in a sphere of 15 atoms' volume. So small a cell can't hold a shallow, hydrogen-like state. A state with no unpaired electron is spin-restricted. Each method has its own state of each charge, which is the lowest that it found, except that one with a spread carrier has to be 0.7 eV lower to count, and one with a carrier trapped elsewhere 0.5 eV. Charges that weren't tried can be lower, as the film itself can trap further carriers. A bond is any contact within 0.45 Å of the covalent radii's sum that no third atom bridges at over 80°. Formation energies have the Fermi level at the method's own valence edge, and exchange atoms with bcc V and hcp Hf. They leave out what the glass itself gained, where undoing the defect shows a gain. If the V held all the change, its formal valence would be the charge plus 4. An atom's spin or share is that in its Voronoi cell.", "charges_tried": ["+1", "0", "−1", "−2"], "site": "4 of 6", "place_angstrom": [4.0, 7.22, 4.4], "bonds_of_the_Hf_that_was_there_in_r2scan": "O at 2.08, O at 2.08, O at 2.09, O at 2.10, O at 2.16, O at 2.20, O at 2.44 Å", "the_host_cells_atoms_by_number_of_bonds_in_r2scan": {"Al": {"4": 11, "5": 14, "6": 3}, "Hf": {"5": 1, "6": 5, "7": 7, "8": 1}, "O": {"3": 56, "4": 14}}, "structure_before_relaxing_made_from_the_r2scan_host": {"lattice_angstrom": [[10.934, -0.14, -0.253], [-0.141, 10.723, 0.307], [-0.256, 0.307, 10.741]], "positions_angstrom": {"Al1": [0.9, 2.64, 5.91], "Al2": [6.84, 1.38, 4.79], "Al3": [3.0, 7.56, 7.32], "Al4": [10.13, 5.94, 3.9], "Al5": [8.46, 6.09, 8.1], "Al6": [3.9, 10.09, 0.85], "Al7": [1.89, 6.0, 2.63], "Al8": [7.35, 5.9, 5.12], "Al9": [3.39, 3.3, 1.44], "Al10": [8.33, 7.01, 1.86], "Al11": [2.04, 9.38, 3.43], "Al12": [5.08, 3.22, 9.23], "Al13": [4.95, 5.26, 10.71], "Al14": [5.94, 6.22, 2.27], "Al15": [8.97, 0.22, 1.01], "Al16": [9.82, 8.04, 5.86], "Al17": [10.55, 1.04, 7.69], "Al18": [1.89, 9.73, 9.58], "Al19": [10.2, 8.96, 8.16], "Al20": [4.28, 7.53, 0.59], "Al21": [4.8, 0.83, 2.6], "Al22": [3.01, 4.69, 5.43], "Al23": [5.06, 3.91, 3.64], "Al24": [5.84, 6.25, 7.98], "Al25": [6.7, 0.94, -0.03], "Al26": [0.56, 5.75, 6.93], "Al27": [4.24, 2.04, 6.36], "Al28": [8.37, 3.32, 3.87], "Hf29": [5.2, 9.39, 6.72], "Hf30": [0.33, 3.38, 2.32], "Hf31": [2.12, 2.41, 9.11], "Hf32": [7.44, 0.82, 7.65], "Hf33": [1.56, 6.05, 10.22], "Hf34": [10.25, 0.5, 3.95], "Hf35": [8.27, 3.82, 0.59], "Hf36": [10.69, 8.16, 0.79], "Hf37": [6.69, 8.68, 10.14], "Hf38": [0.94, 0.61, 0.81], "Hf39": [10.09, 3.58, 8.93], "Hf40": [7.44, 9.19, 4.22], "Hf41": [1.86, 10.45, 6.56], "O42": [3.47, 10.21, 2.67], "O43": [1.66, 6.58, 8.1], "O44": [9.22, 10.41, 8.23], "O45": [0.13, 1.85, 9.86], "O46": [1.21, 11.11, 8.51], "O47": [4.93, 4.64, 1.82], "O48": [6.63, 3.05, 3.89], "O49": [6.11, 0.31, 3.58], "O50": [8.25, 7.4, 5.01], "O51": [1.39, 4.44, 6.02], "O52": [7.1, 5.65, 6.84], "O53": [1.16, 10.37, 4.58], "O54": [1.91, 2.19, 1.54], "O55": [6.97, 10.4, 6.09], "O56": [7.01, 7.81, 2.64], "O57": [2.44, 1.8, 5.98], "O58": [3.19, 5.27, 3.77], "O59": [5.22, 0.73, 0.87], "O60": [6.11, 3.84, 10.69], "O61": [9.22, 3.45, 2.39], "O62": [10.06, 10.07, 0.39], "O63": [6.19, 1.78, 9.06], "O64": [8.75, 7.68, 0.3], "O65": [9.27, 7.61, 7.56], "O66": [0.29, 8.8, 9.83], "O67": [1.02, 6.71, 1.07], "O68": [3.43, 6.35, 10.47], "O69": [-0.01, 1.0, 6.14], "O70": [8.74, 4.92, 4.53], "O71": [2.76, 9.15, 8.17], "O72": [6.19, 1.91, 6.39], "O73": [0.29, 9.06, 6.97], "O74": [4.41, 7.23, 2.35], "O75": [7.53, 10.19, 0.2], "O76": [0.53, 2.8, 7.7], "O77": [6.3, 9.81, 8.47], "O78": [2.5, 0.6, 10.35], "O79": [4.18, 0.24, 6.24], "O80": [8.42, 4.79, 9.39], "O81": [3.49, 6.19, 6.14], "O82": [5.21, 9.02, 0.2], "O83": [3.61, 3.36, 10.44], "O84": [7.11, 7.07, 8.9], "O85": [5.04, 4.98, 8.83], "O86": [10.49, 1.15, 1.88], "O87": [10.36, 3.62, 0.23], "O88": [-0.1, 6.77, 5.61], "O89": [3.15, 8.67, 5.77], "O90": [0.32, 2.59, 4.22], "O91": [8.98, 2.14, 7.96], "O92": [8.61, 1.71, 4.59], "O93": [10.08, 5.15, 7.61], "O94": [7.62, 5.42, 1.79], "O95": [0.99, 9.52, 2.05], "O96": [8.11, 1.76, 0.65], "O97": [5.64, 8.34, 5.02], "O98": [4.2, 2.47, 2.83], "O99": [4.32, 3.54, 5.32], "O100": [2.15, 4.62, 1.44], "O101": [9.31, 9.54, 5.07], "O102": [4.77, 7.62, 7.74], "O103": [9.88, 7.18, 2.62], "O104": [5.92, 6.62, 0.36], "O105": [5.86, 5.68, 4.08], "O106": [2.15, 7.62, 3.52], "O107": [1.23, 4.25, 9.55], "O108": [3.85, 2.57, 8.04], "O109": [8.52, 10.3, 2.91], "O110": [0.46, 5.19, 3.32], "O111": [2.63, 8.92, 11.02], "V112": [4.0, 7.22, 4.4]}}, "gap_in_hse06_ev": 5.54, "gap_in_r2scan_ev": 4.41, "levels": [{"charges": "+1/0", "above_valence_edge_in_hse06_ev": 1.42, "below_conduction_edge_in_hse06_ev": 4.11, "above_valence_edge_in_r2scan_ev": 1.12}, {"charges": "0/−1", "above_valence_edge_in_hse06_ev": 2.44, "below_conduction_edge_in_hse06_ev": 3.09, "above_valence_edge_in_r2scan_ev": 1.99}, {"charges": "−1/−2", "above_valence_edge_in_hse06_ev": 4.5, "below_conduction_edge_in_hse06_ev": 1.03, "above_valence_edge_in_r2scan_ev": 3.8}], "vertical_levels": [{"from_charge": "+1", "to_charge": "0", "above_valence_edge_in_hse06_ev": 2.56, "below_conduction_edge_in_hse06_ev": 2.98}, {"from_charge": "0", "to_charge": "+1", "above_valence_edge_in_hse06_ev": 0.36, "below_conduction_edge_in_hse06_ev": 5.17}, {"from_charge": "0", "to_charge": "−1", "above_valence_edge_in_hse06_ev": 3.73, "below_conduction_edge_in_hse06_ev": 1.8}, {"from_charge": "−1", "to_charge": "0", "above_valence_edge_in_hse06_ev": 1.29, "below_conduction_edge_in_hse06_ev": 4.24}, {"from_charge": "−1", "to_charge": "−2", "above_valence_edge_in_hse06_ev": 6.18, "below_conduction_edge_in_hse06_ev": -0.65, "notes_on_hse06": ["Here it lies within the conduction band."]}, {"from_charge": "−2", "to_charge": "−1", "above_valence_edge_in_hse06_ev": 2.96, "below_conduction_edge_in_hse06_ev": 2.57}], "u_by_charge_in_hse06_ev": {"0": 1.02, "−1": 2.06}, "states_in_hse06": [{"charge": "+1", "unpaired_electrons": 0, "lowest_of_the_charges_tried_at_fermi_levels": "below 1.42 eV", "formation_energy_in_r2scan_ev": 3.0, "correction_included_in_hse06_ev": -0.07, "bonds_of_the_added_V": "O at 1.78, O at 1.84, O at 1.86, O at 1.98, O at 1.98, O at 2.03 Å", "unpaired_electrons_tried_in_either_method": [0], "starts": {"HSE06": 1, "r²SCAN": 7}, "largest_force_ev_per_angstrom": 0.015, "relaxed_positions_of_atoms_that_moved_over_0.15_angstrom": {"O55": [6.9, 10.23, 6.0], "O58": [3.19, 5.47, 3.78], "O74": [4.39, 7.24, 2.52], "O81": [3.51, 6.31, 5.97], "O97": [5.31, 8.16, 4.85], "O105": [5.97, 5.51, 4.08], "V112": [3.82, 7.29, 4.42]}}, {"charge": "0", "unpaired_electrons": 1, "carriers": "on or beside the defect", "lowest_of_the_charges_tried_at_fermi_levels": "above 1.42 eV and below 2.44 eV", "formation_energy_in_r2scan_ev": 4.13, "bonds_of_the_added_V": "O at 1.89, O at 1.90, O at 1.93, O at 2.02, O at 2.06, O at 2.08 Å", "atoms_with_most_spin": [{"atom": "V112", "spin": 0.98}], "unpaired_electrons_tried_in_either_method": [1], "starts": {"HSE06": 2, "r²SCAN": 8}, "largest_force_ev_per_angstrom": 0.041, "relaxed_positions_of_atoms_that_moved_over_0.15_angstrom": {"O58": [3.2, 5.44, 3.78], "O81": [3.43, 6.32, 6.02], "O97": [5.44, 8.25, 4.88], "O105": [5.98, 5.53, 4.06], "V112": [3.82, 7.3, 4.44]}}, {"charge": "−1", "unpaired_electrons": 2, "carriers": "on or beside the defect", "lowest_of_the_charges_tried_at_fermi_levels": "above 2.44 eV and below 4.50 eV", "formation_energy_in_r2scan_ev": 6.12, "correction_included_in_hse06_ev": 0.33, "bonds_of_the_added_V": "O at 2.00, O at 2.02, O at 2.08, O at 2.08, O at 2.14, O at 2.15, O at 2.62 Å", "atoms_with_most_spin": [{"atom": "V112", "spin": 1.86}], "unpaired_electrons_tried_in_either_method": [0, 2], "starts": {"HSE06": 1, "r²SCAN": 12}, "largest_force_ev_per_angstrom": 0.018}, {"charge": "−2", "unpaired_electrons": 3, "carriers": "on or beside the defect", "lowest_of_the_charges_tried_at_fermi_levels": "above 4.50 eV", "formation_energy_in_r2scan_ev": 9.91, "correction_included_in_hse06_ev": 0.9, "bonds_of_the_added_V": "O at 2.08, O at 2.09, O at 2.10, O at 2.12, O at 2.13 Å", "atoms_with_most_spin": [{"atom": "V112", "spin": 2.65}], "other_minima": [{"uncorrected_energy_over_this_in_hse06_ev": 0.58, "unpaired_electrons": 1, "carriers": "some trapped elsewhere in the film"}], "unpaired_electrons_tried_in_either_method": [1, 3], "starts": {"HSE06": 2, "r²SCAN": 13}, "largest_force_ev_per_angstrom": 0.04, "relaxed_positions_of_atoms_that_moved_over_0.15_angstrom": {"Al7": [2.11, 5.85, 2.87], "O58": [3.25, 4.86, 3.75], "O66": [0.24, 9.12, 9.84], "O67": [0.38, 6.53, 0.36], "O79": [4.24, 0.28, 6.39], "O81": [3.35, 6.35, 6.02], "O87": [10.3, 3.43, 0.21], "O89": [3.17, 8.82, 5.85], "O97": [5.75, 8.31, 5.14], "O99": [4.43, 3.6, 5.49], "O100": [2.13, 4.77, 1.41], "O105": [5.99, 5.54, 4.04], "O106": [2.03, 7.51, 3.44], "V112": [3.94, 7.56, 4.38]}}]}